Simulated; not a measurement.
{"formula": "GeO2", "space_group": "Ama2", "property": "Raman spectrum", "method": {"name": "harmonic modes at Γ, from force constants, Born charges and Raman tensors by perturbation theory in r²SCAN, with Placzek's formula for a powder's areas at 532 nm and 300 K, off resonance", "program": "The DFT code, with our own scripts for the modes, their symmetries and their areas", "known_error": "In our tests on 40 insulators, half of 110 measured Raman lines were met within 1.4%, and nine in ten within 7%; the line of largest area was the one that is measured strongest in 8 of 10 crystals (whose spectra we took from memory), and no efficiency was set against a measured one."}, "notes": ["Strongest means of largest area. Widths aren't calculated, and a narrow line may stand taller.", "Only a few kinds of bond are examined in naming a mode's motion, so it may also stretch others.", "Stability away from Γ wasn't calculated.", "The remaining notes are on the crystal's structure and ground state.", "The gap in r²SCAN is typically 20 to 30% too narrow, by our tests."], "structure": {"cell": {"a": 8.597, "b": 8.957, "c": 5.077}, "sites": [["Ge", "8c", 0.0637, 0.1642, 0], ["O", "4a", 0, 0, 0.1516], ["O", "4b", 0.25, 0.1524, 0.8664], ["O", "8c", 0.0639, 0.3032, 0.2396]], "relaxed_in": "r²SCAN", "starting_structure": "a calculated one from the Alexandria database"}, "values": {"lines_allowed_by_symmetry": 33, "strongest_line_cm-1": 405, "strongest_line_percent_of_area": 79, "strongest_line_efficiency_1e-9_per_cm_per_sr": 250, "total_efficiency_1e-9_per_cm_per_sr": 310, "lines": [{"frequency_cm-1": 27, "symmetry": "A2", "area_percent_of_strongest": null, "kinetic_energy_and_motion": "Ge 54%, O 46%"}, {"frequency_cm-1": 48, "symmetry": "B1", "area_percent_of_strongest": null, "kinetic_energy_and_motion": "Ge 68%, O 32%"}, {"frequency_cm-1": 102, "symmetry": "B2", "area_percent_of_strongest": 4, "kinetic_energy_and_motion": "O 87%"}, {"frequency_cm-1": 142, "symmetry": "A1", "area_percent_of_strongest": 7, "kinetic_energy_and_motion": "O 93%"}, {"frequency_cm-1": 175, "symmetry": "A2", "area_percent_of_strongest": "<1", "kinetic_energy_and_motion": "O 73%, Ge 27%"}, {"frequency_cm-1": 195, "symmetry": "A2", "area_percent_of_strongest": "<1", "kinetic_energy_and_motion": "Ge 78%, O 22%"}, {"frequency_cm-1": 202, "symmetry": "A1", "area_percent_of_strongest": 1, "kinetic_energy_and_motion": "O 86%"}, {"frequency_cm-1": 206, "symmetry": "B2", "area_percent_of_strongest": 2, "kinetic_energy_and_motion": "O 50%, Ge 50%"}, {"frequency_cm-1": 217, "symmetry": "B1", "area_percent_of_strongest": 1, "kinetic_energy_and_motion": "O 85%, Ge 15%"}, {"frequency_cm-1": 274, "symmetry": "B2", "area_percent_of_strongest": "<1", "kinetic_energy_and_motion": "O 85%"}, {"frequency_cm-1": 277, "symmetry": "B1", "area_percent_of_strongest": "<1", "kinetic_energy_and_motion": "O 83%, Ge 17%"}, {"frequency_cm-1": 285, "symmetry": "B2", "area_percent_of_strongest": "<1", "kinetic_energy_and_motion": "O 56%, Ge 44%"}, {"frequency_cm-1": 288, "symmetry": "B1", "area_percent_of_strongest": "<1", "kinetic_energy_and_motion": "Ge 66%, O 34%"}, {"frequency_cm-1": 295, "symmetry": "A1", "area_percent_of_strongest": "<1", "kinetic_energy_and_motion": "Ge 68%, O 32%"}, {"frequency_cm-1": 300, "symmetry": "A2", "area_percent_of_strongest": "<1", "kinetic_energy_and_motion": "Ge 74%, O 26%"}, {"frequency_cm-1": 311, "symmetry": "B2", "area_percent_of_strongest": "<1", "kinetic_energy_and_motion": "O 85%"}, {"frequency_cm-1": 316, "symmetry": "A1", "area_percent_of_strongest": "<1", "kinetic_energy_and_motion": "Ge 57%, O 43%"}, {"frequency_cm-1": 405, "symmetry": "A1", "area_percent_of_strongest": 100, "kinetic_energy_and_motion": "O 99%"}, {"frequency_cm-1": 443, "symmetry": "A2", "area_percent_of_strongest": "<1", "kinetic_energy_and_motion": "O 87%"}, {"frequency_cm-1": 520, "symmetry": "B2", "area_percent_of_strongest": "<1", "kinetic_energy_and_motion": "O 61%, Ge 39%"}, {"frequency_cm-1": 535, "symmetry": "A1", "area_percent_of_strongest": 2, "kinetic_energy_and_motion": "O 62%, Ge 38%"}, {"frequency_cm-1": 551, "symmetry": "B1", "area_percent_of_strongest": 1, "kinetic_energy_and_motion": "O 57%, Ge 43%"}, {"frequency_cm-1": 553, "symmetry": "A2", "area_percent_of_strongest": "<1", "kinetic_energy_and_motion": "O 68%, Ge 32%"}, {"frequency_cm-1": 561, "symmetry": "A1", "area_percent_of_strongest": 1, "kinetic_energy_and_motion": "O 65%, Ge 35%"}, {"frequency_cm-1": 585, "symmetry": "B2", "area_percent_of_strongest": 2, "kinetic_energy_and_motion": "O 60%, Ge 40%"}, {"frequency_cm-1": 839, "symmetry": "B1", "area_percent_of_strongest": "<1", "kinetic_energy_and_motion": "O 90%; stretches Ge–O"}, {"frequency_cm-1": 842, "symmetry": "B2", "area_percent_of_strongest": "<1", "kinetic_energy_and_motion": "O 90%; stretches Ge–O"}, {"frequency_cm-1": 864, "symmetry": "B1", "area_percent_of_strongest": "<1", "kinetic_energy_and_motion": "O 89%; stretches Ge–O"}, {"frequency_cm-1": 868, "symmetry": "A2", "area_percent_of_strongest": "<1", "kinetic_energy_and_motion": "O 89%; stretches Ge–O"}, {"frequency_cm-1": 872, "symmetry": "A1", "area_percent_of_strongest": "<1", "kinetic_energy_and_motion": "O 89%; stretches Ge–O"}, {"frequency_cm-1": 946, "symmetry": "B1", "area_percent_of_strongest": "<1", "kinetic_energy_and_motion": "O 100%; stretches Ge–O"}, {"frequency_cm-1": 952, "symmetry": "B2", "area_percent_of_strongest": "<1", "kinetic_energy_and_motion": "O 95%; stretches Ge–O"}, {"frequency_cm-1": 957, "symmetry": "A2", "area_percent_of_strongest": "<1", "kinetic_energy_and_motion": "O 90%; stretches Ge–O"}], "optical_modes_by_where_symmetry_allows_them": {"Raman": "8A2", "Raman and infrared": "8A1 + 8B1 + 9B2"}, "mean_electronic_permittivity": 2.6}, "measured": ["Measured on GeO2 (P42/mnm): electronic permittivity 4.4 (along c).", "Measured on GeO2 (P42/mnm): electronic permittivity 4.1 (in the basal plane)."], "ground_state": {"method": "r²SCAN", "program": "dft", "energy_above_hull_meV_per_atom": 80, "magnetic_order": "none"}, "notes_on_the_results": {"notes": ["Its lines under 50 cm⁻¹ aren't counted among the strongest, in the shares or in the efficiencies. They lie close to the laser's own line, and their areas go nearly as the inverse square of an unsure frequency. As calculated, and in percent of the strongest line above 50 cm⁻¹, those areas are under 1 at 27 and under 1 at 48 cm⁻¹.", "In the vibration at 405 cm⁻¹, with the largest move of an atom taken as 0.1 Å, the first-order changes of length include +0.04 Å for Ge–O (1.74 to 1.75 Å long).", "For the three strongest lines above 50 cm⁻¹, the sites with at least 15% of the kinetic energy are: O3 (48%), O2 (28%) and O1 (24%) in the A1 line at 405 cm⁻¹; O3 (74%) and O2 (16%) in the A1 line at 142 cm⁻¹; O2 (43%) and O1 (39%) in the B2 line at 102 cm⁻¹. An element's sites are numbered in the structure's order.", "Polar modes are given at their transverse frequencies, with only the Raman area that is scattered within about 15 cm⁻¹ of those. Their longitudinal and oblique waves scatter at other frequencies, up to 968 cm⁻¹, and are left out of the lines, the total and the shares.", "The remaining notes are on the crystal's structure and ground state.", "The crystal lies 80 meV per atom above another structure of this formula, one from the Materials Project in space group P4_2/mnm."]}, "run_times": {"this_property": ["r²SCAN DFPT Γ-point phonons, permittivity and Born charges with their ground state (12 atoms, 48 k-points, further k-points of its own for the field's response): 18 s on 16 vCPUs (AMD EPYC).", "r²SCAN DFPT Raman tensors and χ⁽²⁾ with their ground state (12 atoms, 18 k-points, 75-point k-mesh for the density and further k-points of its own for the field's response): 45 s on 16 vCPUs (Intel Xeon).", "Together these used 17 vCPU-minutes."]}}